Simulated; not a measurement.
{"formula": "K3Ca2PuO6", "space_group": "C2/m", "property": "magnetic ground state among collinear orders", "method": {"name": "r²SCAN+U (U = 1 eV on Pu)", "program": "dft", "known_error": "Our tests don't give its error for the magnetic order of a compound of Np or Pu, and it can choose the wrong order, or give one to a crystal that really has none."}, "notes": ["The moments are spins alone, and a site's is that within a sphere whose radius is about 0.4 of its atom's shortest bond.", "A label such as O1 counts that element's sites, in the structure's order.", "The values with spin–orbit coupling rest on a further run, with no atom moved and the spins started along c. All the others leave it out. A small change in an actinide's spin doesn't show that the coupling matters little.", "The moments on plutonium are the spins alone, without the orbital moment, which opposes the spin and is usually as large or larger. The real moments on plutonium, and their order, may be quite different, or they may vanish."], "caution": "Some of these results are doubtful; see the notes after them.", "structure": {"cell": {"a": 6, "b": 10.387, "c": 6.475, "beta": 108.01}, "sites": [["K", "2a", 0, 0, 0], ["K", "4g", 0, 0.3276, 0], ["Ca", "4h", 0, 0.1665, 0.5], ["Pu", "2d", 0, 0.5, 0.5], ["O", "4i", 0.2589, 0, 0.6897], ["O", "8j", 0.2159, 0.3473, 0.6891]], "relaxed_in": "r²SCAN+U (U = 1 eV on Pu)", "starting_structure": "a calculated one from the Alexandria database"}, "values": {"magnetic_order": "ferromagnetic", "kind_of_order_is_decided_in_this_method": false, "net_moment_μB_per_formula_unit": 3.0, "magnetisation_T": 0.18, "site_moments_μB": {"Pu": 2.82, "O1": -0.04, "O2": -0.03}, "with_spin_orbit": {"sizes_of_spin_moments_μB": {"Pu": 2.63}, "net_spin_moment_μB_per_formula_unit": 2.84}, "without_it_on_the_same_k_points": {"sizes_of_spin_moments_μB": {"Pu": 2.82}, "net_spin_moment_μB_per_formula_unit": 3.0}, "list_of_orders": [{"order": "spins opposed in 2/3 of the Pu–Pu pairs at 6.00 Å, all at 6.47 Å and all at 7.34 Å", "energy_meV_per_magnetic_atom": -0.3}, {"order": "spins opposed in 2/3 of the Pu–Pu pairs at 6.00 Å, none at 6.47 Å and all at 7.34 Å", "energy_meV_per_magnetic_atom": -0.3}, {"order": "spins opposed in 2/3 of the Pu–Pu pairs at 6.00 Å, all at 6.47 Å and none at 7.34 Å", "energy_meV_per_magnetic_atom": -0.3}, {"order": "spins opposed in 2/3 of the Pu–Pu pairs at 6.00 Å, none at 6.47 Å and none at 7.34 Å", "energy_meV_per_magnetic_atom": -0.2}, {"order": "parallel spins", "energy_meV_per_magnetic_atom": 0}]}, "ground_state": {"method": "r²SCAN+U", "program": "dft", "energy_above_hull_meV_per_atom": 0}, "notes_on_the_results": {"notes": ["By their coarse meshes of k-points, the list's energies can be several meV off.", "The lowest orders that were compared lie within 1 meV per magnetic atom of each other, so in this method the crystal would order only below about 10 K, if at all, unless other pairs of spins couple more strongly.", "The magnetic order is undecided, since the lowest states are too close to rank with confidence. One of them has opposed spins and no net moment, and the values are for another.", "No state is clearly lower than this one, of those found from seven collinear starts. The list's distances and energies, per Pu, are from rougher runs with fewer k-points, on the structure relaxed from parallel spins. With the full k-points, and relaxed only where that promised a gain, the best other state lies 0.2 meV per Pu lower. That is so slight that parallel spins are shown by convention. The gap depends on the order: in r²SCAN+U and on the same k-points, another state, with opposed spins and no net moment, has a gap that is 0.06 eV wider. The list leaves out further states, from 0.0 up.", "The electrons with a U may settle in several states, and this is the lowest that a search found in this cell. A run that starts from free atoms' orbitals, with high parallel spins, ends instead in another insulating state. That lies 10 meV per atom above the lowest state that a search of the orbitals finds, with both on a starting guess that a learned potential had relaxed and DFT hadn't."]}}